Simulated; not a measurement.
{"step": "SiH2Cl* → SiH2* + Cl*", "face": "Mo(321)", "about": "Part of a network of reactions for the thermal atomic layer deposition of Mo on itself. The slab was cut from the crystal at rev-vdW-DF2's lattice (a = 3.149 Å), and is 8.2 Å thick, with its lowest 45% of atoms held. It has narrow (110) terraces, between close-packed steps. In rev-vdW-DF2's tests of this slab with Cl, CO and an adatom, a finer k-mesh than the energies' moved an energy of adsorption by up to 0.02 eV (0.9%), a wider cell (where the site was the same) by 0.010 eV (0.5%), and more held layers by 0.007 eV (0.4%), where the percentages are of those energies' mean size.", "method": "Plane-wave PAW DFT in our DFT code. rev-vdW-DF2 made the structures and vibrations, from starts that learned potentials proposed, and r²SCAN+rVV10, optB88-vdW and RPBE are single points on those structures. optB88-vdW is close kin to rev-vdW-DF2, so their agreement shows little, and RPBE has no dispersion, so it binds large fragments too weakly. A star marks what is adsorbed. Each fragment is alone in its cell on a clean face, where a film that grows is crowded and rough. Energies are electronic, with no zero-point energy unless they say so. The slab is Mo66, with its lowest 30 atoms held, in a cell of 1.11 nm² by 22.5 Å, with a dipole correction. Its k-mesh is 2×2 shifted for structures and 3×3 for energies, which are extrapolated from a Gaussian smearing of 0.2 eV. Each energy had a search for lower electronic states. rev-vdW-DF2's also tested for a magnet, and the other methods have spin only where it found one. Wavenumbers are with the slab held still, so by the reduced mass the stretch of a bond to one of its atoms is too low, by up to about half where that atom is much the lighter. Reactants and products are each at their lowest found, and apart, from runs that aren't among those timed here. Atoms count as bonded within 1.22 times the sum of their covalent radii plus 0.1 Å, and hollows of different stacking aren't told apart.", "search": "The learned potential PET-MAD began 18 scans and 40 guesses with the bonds half made, and refined the lowest, which it also tried at 24 other places. Another learned potential climbed from 32 copies of the lowest tops. A second search began from a low pose of SiH2Cl* that DFT had relaxed. DFT tried 4 of the lowest paths, and a lower one may exist. Moves between sites and conformers are taken to be faster than the step. One calculator jumped between all these structures, which is the likely cause of any warning on its trajectory's energy.", "known_errors": ["Against 15 barriers of small molecules on Ru, Rh, Ir and NiAl, derived from measurements (three are those of functionals that match molecular beams, one of them RPBE), the mean absolute error was 0.41 eV (46% of the mean size) in rev-vdW-DF2, 0.50 (55%) in r²SCAN+rVV10, 0.35 (39%) in optB88-vdW and 0.16 (18%) in RPBE. On average rev-vdW-DF2 put the 7 from the gas 0.56 eV (77%) too low, the 5 splittings on the surface 0.29 eV (31%) too low and the 3 recombinations 0.28 eV (22%) too high. In rev-vdW-DF2, 29 differences between them of over 0.2 eV (0.87 on average) were 58% off, and 86% had the right sign. So rev-vdW-DF2 missed our pass mark (0.2 eV and 25%, with differences under 50% off and 85% right in sign). RPBE met it. Trends between faces are barely tested. No measured case had a halogen, a precursor or a large ligand, or was on Mo or a silicide.", "A random 162 steps were searched again on PET-MAD alone, about three times as hard and from another seed. In rev-vdW-DF2 its top was over 0.1 eV lower (about 14% of a typical barrier) in 24, and that much higher in 11. Only 10 of the lower ones were converged saddles that lead to the products, and those were at most 0.5 eV lower.", "As a test of the program alone, VASP made r²SCAN+rVV10 single points on the same structures for 1099 steps of smaller fragments without spin. Its barriers differed from our DFT code's by a mean 0.004 eV (0.6% of their mean size), and by at most 0.03."], "outcome": "The top is a saddle that was converged on DFT's forces, with a negative curvature along its mode. DFT relaxations from its two sides gave the structures before and after it. Those could stop at 0.05 eV/Å, so either may be a shelf and no true minimum.", "top_above_the_reactants_eV": {"r²SCAN+rVV10": 0.19, "optB88-vdW": 0.15, "RPBE": 0.29}, "reaction_energy_eV": {"rev-vdW-DF2": -1.09, "r²SCAN+rVV10": -1.18, "optB88-vdW": -1.11, "RPBE": -1.06, "range": "0.12 eV, 11% of their mean size (0.09 eV without RPBE)", "signs": "agree"}, "rates": {"about": "By transition-state theory, at kT/h over the highest in free energy of the top and the two sides, with no tunnelling, diffusion or count of equivalent paths. Where two fragments meet, a constant is per site, and is to be multiplied by both coverages. The adsorbate's atoms vibrate harmonically on a rigid slab, with imaginary modes and those under 50 cm⁻¹ raised to that, which understates the entropy of what is loosely bound.", "°C": [200, 300, 400], "forward": {"rev-vdW-DF2_zero_point_change_to_the_top_eV": -0.04, "rev-vdW-DF2_prefactor_over_the_top_at_300_°C_per_s": "2.5e+12", "log10_rate_constant_per_s": {"rev-vdW-DF2": [11.3, 11.5, 11.7], "r²SCAN+rVV10": [10.8, 11.1, 11.3], "optB88-vdW": [11.2, 11.4, 11.6], "RPBE": [9.7, 10.2, 10.5], "range": [1.6, 1.3, 1.2], "range_without_RPBE": [0.5, 0.4, 0.4]}}, "backward": {"rev-vdW-DF2_zero_point_change_to_the_top_eV": -0.02, "rev-vdW-DF2_prefactor_over_the_top_at_300_°C_per_s": "2.4e+12", "log10_rate_constant_per_s": {"rev-vdW-DF2": [-0.5, 1.8, 3.3], "r²SCAN+rVV10": [-2.0, 0.5, 2.3], "optB88-vdW": [-0.8, 1.5, 3.1], "RPBE": [-1.8, 0.6, 2.4], "range": [1.5, 1.3, 1.0], "range_without_RPBE": [1.5, 1.3, 1.0]}}}, "in_rev-vdW-DF2": {"apart": {"SiH2Cl*": "Si to 6 Mo; H to 1 Mo (×2)", "Cl*": "Cl to 2 Mo", "SiH2*": "Si to 6 Mo; H to 1 Mo"}, "along_the_path": {"before": {"parting_Si1–Cl4_Å": 2.14, "bonded": "Si to 6 Mo; H to 1 Mo (×2)"}, "top": {"eV_against_the_top_on_the_structures_mesh": 0.0, "parting_Si1–Cl4_Å": 2.64, "bonded": "Si to 6 Mo; H to 1 Mo (×2); Cl to 1 Mo"}, "after": {"eV_against_the_top_on_the_structures_mesh": -1.78, "parting_Si1–Cl4_Å": 3.98, "bonded": "Si to 6 Mo; H to 3 Mo; H to 2 Mo; Cl to 3 Mo"}}, "at_the_top": {"bonds_to_the_slab_Å": {"Si1–Mo(s)": [2.46, 2.53, 2.56, 2.82, 3.03, 3.14], "H2–Mo(s)": [1.94], "H3–Mo(s)": [1.99], "Cl4–Mo(s)": [2.52]}, "own_bonds_Å": {"Si1–H2": 1.64, "Si1–H3": 1.64, "Si1–Cl4": 2.64}, "bader_charge_e": -0.93, "bader_charges_e": {"Si1": 0.82, "H2": -0.56, "H3": -0.57, "Cl4": -0.62}, "work_function_eV": {"clean": 4.45, "with_it": 4.63}, "d_band_centre_of_the_bonded_atoms_when_clean_eV": -0.2, "largest_move_of_a_slab_atom_Å": 0.13, "wavenumbers_cm-1": "113i 75 149 207 225 303 379 544 825 1117 1389 1409", "structure_Å": "Si1 0.00 0.00 0.65; H2 1.50 0.43 1.14; H3 -0.12 -1.33 1.61; Cl4 -0.63 2.30 1.79; Mo(s) 1.02 -1.56 -1.46; Mo(s) -1.03 0.34 -1.55; Mo(s) -0.08 2.75 -0.63; Mo(s) 1.98 0.85 -0.69; Mo(s) -3.04 -0.44 0.01; Mo(s) -0.95 -2.31 0.09"}}, "notes": ["Past the top further bonds part, to give Cl* + 2 H* + Si*, so the path doesn't end at the equation's products, and any backward rate follows only from detailed balance."], "run_times": ["a search for a fragment's poses with the learned potential PET-MAD (70 atoms): 189 s on 16 vCPUs (AMD EPYC).", "a search for a step's saddles with the learned potential PET-MAD, 2 runs (70 atoms): 519 to 1,156 s each on 16 vCPUs (AMD EPYC, Intel Xeon).", "rev-vdW-DF2 search for a saddle and its ends in our DFT code, with the learned potential PET-MAD choosing the steps, 3 runs (70 atoms): 372 to 2,777 s each on 16 vCPUs (AMD EPYC, Intel Xeon).", "rev-vdW-DF2 relaxation of a slab in our DFT code (66 atoms): 29 s on 16 vCPUs (AMD EPYC).", "rev-vdW-DF2 single point on a slab in our DFT code, with a search for lower electronic states, 3 runs (66 to 70 atoms): 15 to 382 s each on 16 vCPUs (AMD EPYC).", "r²SCAN+rVV10 single point on a slab in our DFT code, with a search for lower electronic states, 2 runs (66 to 70 atoms): 109 to 326 s each on 16 vCPUs (AMD EPYC, Intel Xeon).", "optB88-vdW single point on a slab in our DFT code, with a search for lower electronic states, 2 runs (66 to 70 atoms): 31 to 51 s each on 16 vCPUs (AMD EPYC).", "RPBE single point on a slab in our DFT code, with a search for lower electronic states, 2 runs (66 to 70 atoms): 29 to 40 s each on 16 vCPUs (AMD EPYC).", "searches for saddles and their ends with a learned potential, and not DFT (70 atoms): 23 s on one shared H100.", "rev-vdW-DF2 force constants of an adsorbate by finite differences in our DFT code (70 atoms): 577 s on 16 vCPUs (Intel Xeon)."]}